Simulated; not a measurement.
{"title": "SiH₂Cl* → SiH* + HCl(g), at two bonded surface atoms (Ge–SiH₂Cl and Ge–H) on otherwise H-covered Ge(110)", "sort": "elimination from an adsorbed fragment", "process": "epitaxy on Ge from the vapour, or its doping, pretreatment or contamination", "equation": "SiH₂Cl* → SiH* + HCl(g)", "surface": "H-covered Ge(110): unreconstructed. Each dangling bond bears H, except at the reacting site. The site is two bonded surface atoms (Ge and Ge), of which the first bears SiH₂Cl and the second H. In the equation, * marks a group on the surface.", "series": [{"series": "elimination from an adsorbed fragment, as the reaction changes (crystal: Ge; face: (110); cover of the other sites: H; site: two bonded surface atoms)", "what_changes": "the reaction", "here": "SiH₂Cl* → SiH* + HCl(g), at two bonded surface atoms (Ge–SiH₂Cl and Ge–H)"}, {"series": "elimination from an adsorbed fragment, as the crystal changes (reaction: SiH₂Cl* → SiH* + HCl(g); face: (110); cover of the other sites: H; site: two bonded surface atoms)", "what_changes": "the crystal", "here": "Ge, at two bonded surface atoms (Ge–SiH₂Cl and Ge–H)"}, {"series": "elimination from an adsorbed fragment, as the face changes (reaction: SiH₂Cl* → SiH* + HCl(g); crystal: Ge; cover of the other sites: H)", "what_changes": "the face", "here": "(110), at two bonded surface atoms (Ge–SiH₂Cl and Ge–H)"}], "method": {"slab": "The slab has 5 atomic layers, and was built at the bulk's r²SCAN+rVV10 lattice constants. Its lowest layer is held, as is the underside's ending of H. The top's reconstruction and cover were chosen, and weren't tested against others. For this record DFT relaxed all but the 24 held atoms of the slab's 87 (Ge₆₀SiH₂₅Cl), in a periodic cell of 12.00 by 11.31 Å at 90° (1.36 nm²) that is 25 Å high.", "dft": "Plane-wave PAW DFT in our DFT code, with a cutoff of 510 eV (around which the plane waves fade out), a 2×2 mesh of k-points shifted from Γ by 0.5 and 0.5 of a step, Gaussian smearing of 0.02 eV and a dipole correction. Each gas is one molecule in a box, at the same cutoff. Structures were converged on r²SCAN+rVV10's own forces, to 0.03 eV/Å unless a doubt says otherwise, by our optimiser, in which a learned potential only chooses the next point. Each energy is then a single point with a search for lower electronic states, magnetic ones included. The values in HSE06-D3(BJ), rev-vdW-DF2, RPBE and ωB97M-V are such single points on r²SCAN+rVV10's structures, and not those methods' own minima or saddles. RPBE has no dispersion term, so can put a state that dispersion binds, as it does a large adsorbed molecule, far too high.", "search": "Paths were searched with the potential PET-MAD (PET-MAD-S 1.6, learned from r²SCAN without spin), with D3(BJ) added. From 1 choice of reacting atoms it relaxed 112 poses with the bonds half made, tried to climb from 16 of them to saddles, and drove the bonds from 10 other starts, and found 20 paths, repeats included. 2 of the lowest paths were then tried in DFT. The record gives one that runs downhill from the gas if there is one, and otherwise the lowest, preferring those without side reactions. Each saddle has a negative curvature in DFT, and was followed down on both sides. A lower path, or another reaction altogether, may exist.", "clusters": "A value “on a cluster” is the slab's in ωB97M-V, plus the named method's less ωB97M-V's on H9ClGe2Si, which is cut from each structure around the reacting atoms, with H on its 6 cut bonds. A gas is its own cluster. Those runs are our DFT code's, all-electron and scalar-relativistic, with the functionals in x2c-TZVPPall with added diffuse functions, and with no counterpoise correction. CCSD(T) is on restricted Hartree–Fock orbitals, with a frozen core and frozen natural orbitals, in x2c-TZVPPall, and MP2 adds the step to x2c-QZVPPall with diffuse functions, without extrapolating. Whatever the cluster leaves out, such as most of a molecule's binding by dispersion, stays the hybrid's. As a test of the cut, the change from r²SCAN+rVV10 to ωB97M-V in the barrier differs by 0.09 eV between cluster and slab, or 3% of that value.", "zero_point_terms": "They are harmonic, from the vibrations of 6 atoms at and around the reacting bonds, with all the others held. Each is for r²SCAN+rVV10's own states, and needn't suit a method whose value is between others.", "warnings": "The optimiser's points go through the program's interface for dynamics, which can warn of a trajectory's energy whenever the search jumps to an unrelated structure. A real change of electronic state at a given structure shows against its single point, and is then listed as a doubt."}, "known_errors": ["This sort of step hasn't been checked against measurements. Where 17 of our saddles' energies from the gas were set against experiments, mostly for small molecules on silicon and metals, r²SCAN+rVV10 was off by 0.38 eV on average (70% of their mean size), and too low in 16. On the same structures the error was 0.30 eV (55%) in rev-vdW-DF2, 0.28 eV (51%) in RPBE.", "In 94 random steps of this kind, a second search with two to four times the tries found a path more than 0.1 eV lower, or one with no barrier, in 6, where barriers averaged 1.0 eV. Six slower ones hadn't ended, and neither search can find a mechanism that wasn't among its routes.", "On our structures, mostly of non-metals, VASP's single points repeated 133 of r²SCAN+rVV10's barriers to 0.008 eV on average (1% of their mean size), and 159 reaction energies to 0.012 eV (1%). A finer k-mesh moved such values by under 0.01 eV on average (under 1%), and by 0.17 eV at most.", "Energies are electronic ones, extrapolated to no smearing, with no zero-point, thermal or entropy terms and no spin–orbit coupling. They hold for this slab and coverage, and the slab's size wasn't varied for this case."], "reacting_bonds": {"site_and_mechanism": "the group's Cl leaves with one of its own H atoms", "bonds_to_form": ["Cl85–H86"], "bonds_to_break": ["Si84–Cl85", "Si84–H86"]}, "outcome": "One saddle was found on the path. The path's largest rise is from the surface before the step to the products apart.", "values": [{"quantity": "barrier", "definition": "The energy of the saddle less that of the surface before the step.", "eV": {"r²SCAN+rVV10": 2.62, "CCSD(T) on a cluster": 3.19, "HSE06-D3(BJ)": 2.73, "rev-vdW-DF2": 2.29, "RPBE": 2.29, "ωB97M-V": 3.21}, "agreement": "The slab's 4 methods with dispersion span 0.92 eV, or 35% of r²SCAN+rVV10's value.", "zero_point_term_to_add_eV": {"r²SCAN+rVV10": -0.17}}, {"quantity": "reverse barrier", "definition": "The energy of the saddle less that of the path's end.", "eV": {"r²SCAN+rVV10": 0.11, "CCSD(T) on a cluster": 0.32, "HSE06-D3(BJ)": 0.27, "rev-vdW-DF2": 0.15, "RPBE": 0.19, "ωB97M-V": 0.37}, "agreement": "The slab's 4 methods with dispersion span 0.26 eV, or 236% of r²SCAN+rVV10's value.", "zero_point_term_to_add_eV": {"r²SCAN+rVV10": -0.05}}, {"quantity": "largest rise", "definition": "Each method's own largest rise from one state to a later one, between the reactants and the products, among the states that it calculated. In r²SCAN+rVV10 it's from the surface before the step to the products apart.", "eV": {"r²SCAN+rVV10": 2.82, "CCSD(T) on a cluster": 3.19, "HSE06-D3(BJ)": 2.79, "rev-vdW-DF2": 2.43, "RPBE": 2.29, "ωB97M-V": 3.21}, "agreement": "The slab's 4 methods with dispersion span 0.78 eV, or 28% of r²SCAN+rVV10's value.", "zero_point_term_to_add_eV": {"r²SCAN+rVV10": -0.14}}, {"quantity": "reaction energy", "definition": "The energy of the products apart less that of the surface before the step. It's negative where the step releases energy. The surface after was relaxed from this path's end, and may not be in its lowest form.", "eV": {"r²SCAN+rVV10": 2.82, "CCSD(T) on a cluster": 3.05, "HSE06-D3(BJ)": 2.79, "rev-vdW-DF2": 2.43, "RPBE": 2.19, "ωB97M-V": 3.05}, "agreement": "The slab's 4 methods with dispersion agree on the sign, and span 0.62 eV, or 22% of r²SCAN+rVV10's value. RPBE, without dispersion, has the same sign as r²SCAN+rVV10.", "zero_point_term_to_add_eV": {"r²SCAN+rVV10": -0.14}}, {"quantity": "reaction energy before anything leaves", "definition": "The energy of the path's end less that of the surface before the step.", "eV": {"r²SCAN+rVV10": 2.51, "CCSD(T) on a cluster": 2.86, "HSE06-D3(BJ)": 2.46, "rev-vdW-DF2": 2.15, "RPBE": 2.1, "ωB97M-V": 2.84}, "agreement": "The slab's 4 methods with dispersion agree on the sign, and span 0.69 eV, or 27% of r²SCAN+rVV10's value. RPBE, without dispersion, has the same sign as r²SCAN+rVV10.", "zero_point_term_to_add_eV": {"r²SCAN+rVV10": -0.11}}, {"quantity": "desorption energy of what leaves", "definition": "The energy of the products apart less that of the path's end. It includes the surface's relaxation afterwards, and no barrier to it was searched for.", "eV": {"r²SCAN+rVV10": 0.31, "CCSD(T) on a cluster": 0.19, "HSE06-D3(BJ)": 0.33, "rev-vdW-DF2": 0.28, "RPBE": 0.09, "ωB97M-V": 0.21}, "agreement": "The slab's 4 methods with dispersion agree on the sign, and span 0.12 eV, or 39% of r²SCAN+rVV10's value. RPBE, without dispersion, has the same sign as r²SCAN+rVV10.", "zero_point_term_to_add_eV": {"r²SCAN+rVV10": -0.03}}], "rate_constants": {"about": "log₁₀ of rates in s⁻¹ over one saddle at one site, by harmonic transition-state theory. Each takes its method's energies, and r²SCAN+rVV10's quantum vibrations of the atoms that the zero-point terms cover, with those under 50 cm⁻¹ raised to that. The spread is that of the methods with dispersion. It isn't the whole error, since tunnelling, other paths, anharmonic motion and the other atoms' entropy are left out. None is given where a barrier is too low for the theory, or from a molecule that the method binds by under 3kT. They haven't been checked against measurements, and aren't rates of growth or etching.", "tables": [{"of": "From the surface before the step over the saddle. The products lie above this saddle, so the whole step can be far slower.", "rates": [{"celsius": 300, "log10_per_second": {"r²SCAN+rVV10": -8.5, "CCSD(T) on a cluster": -13.5, "HSE06-D3(BJ)": -9.5, "rev-vdW-DF2": -5.6, "RPBE": -5.6, "ωB97M-V": -13.7}, "spread_in_decades": 8.1}, {"celsius": 400, "log10_per_second": {"r²SCAN+rVV10": -5.2, "CCSD(T) on a cluster": -9.5, "HSE06-D3(BJ)": -6.1, "rev-vdW-DF2": -2.8, "RPBE": -2.7, "ωB97M-V": -9.6}, "spread_in_decades": 6.8}, {"celsius": 500, "log10_per_second": {"r²SCAN+rVV10": -2.8, "CCSD(T) on a cluster": -6.5, "HSE06-D3(BJ)": -3.5, "rev-vdW-DF2": -0.6, "RPBE": -0.6, "ωB97M-V": -6.6}, "spread_in_decades": 6.0}]}, {"of": "Backwards from the path's end over the saddle. The molecule can desorb instead, so this doesn't rank gases by how readily they react.", "rates": [{"celsius": 300, "log10_per_second": {"r²SCAN+rVV10": 11.9, "CCSD(T) on a cluster": 10.1, "HSE06-D3(BJ)": 10.5, "rev-vdW-DF2": 11.6, "RPBE": null, "ωB97M-V": 9.7}, "spread_in_decades": 2.2}, {"celsius": 400, "log10_per_second": {"r²SCAN+rVV10": 12.0, "CCSD(T) on a cluster": null, "HSE06-D3(BJ)": 10.8, "rev-vdW-DF2": 11.8, "RPBE": null, "ωB97M-V": 10.1}}, {"celsius": 500, "log10_per_second": {"r²SCAN+rVV10": 12.1, "CCSD(T) on a cluster": null, "HSE06-D3(BJ)": 11.0, "rev-vdW-DF2": 11.9, "RPBE": null, "ωB97M-V": null}}]}]}, "notes": ["HSE06-D3(BJ)'s values are less sure, since the program warned of the saddle (dispersion reference change)."], "states": {"about": "All of these are r²SCAN+rVV10's, unless a key names another method. An atom's number is its place in the cell, and a bonded neighbour is any atom within about 1.3 times the sum of the covalent radii, which at a saddle can be a mere contact. Energies count from the surface before the step, with any arriving gas far away. An imaginary wavenumber is from DFT's curvature along a direction that the optimiser's model gave, so its size is a lower limit. Stiff vibrations are the harmonic ones above 1300 cm⁻¹, of the atoms around the reacting bonds alone. Bader's charges are left out where their basins were doubtful, and on a slab with covalent bonds between like atoms, where their signs can mislead. Löwdin's are on another scale, and are too positive by the electrons that their orbitals miss, as their mean shows. A slab's gap and edges are those of the whole thin slab at its k-points, surface states and underside included, so they aren't the material's own. Those points omit Γ, so they can overstate even the slab's gap, and serve only to compare states. Where a molecule has no bound empty level, its LUMO is a state of its box. The dipole is the whole cell's, and is positive where its positive end is on top.", "in_order": [{"state": "the surface before the step", "is": "a minimum", "energy_eV": 0.0, "lengths_Å": {"Cl85–H86": 2.88, "Si84–Cl85": 2.07, "Si84–H86": 1.48}, "stiff_vibrations_per_cm": [2023, 2203, 2239], "bonded_neighbours_Å": {"Si84": "H87 1.48, H86 1.48, Cl85 2.07, Ge8 2.39", "Cl85": "Si84 2.07", "H86": "Si84 1.48"}, "loewdin_charges_e": {"Si84": 0.65, "Cl85": -0.25, "H86": -0.07, "mean of all atoms": 0.03}, "gap_eV": {"r²SCAN+rVV10": 2.1, "HSE06-D3(BJ)": 2.46}, "band_edges_from_the_vacuum_eV": {"r²SCAN+rVV10": {"highest_filled": -5.14, "lowest_empty": -3.04}, "HSE06-D3(BJ)": {"highest_filled": -5.32, "lowest_empty": -2.86}}, "dipole_e_Å": -0.13}, {"state": "the path's start", "is": "a minimum", "energy_eV": 0.0, "lengths_Å": {"Cl85–H86": 2.88, "Si84–Cl85": 2.07, "Si84–H86": 1.48}}, {"state": "the saddle", "is": "a saddle", "energy_eV": 2.62, "lengths_Å": {"Cl85–H86": 1.57, "Si84–Cl85": 2.91, "Si84–H86": 1.68}, "angles_deg": {"Si84–Cl85–H86": 28, "Si84–H86–Cl85": 127}, "imaginary_wavenumber_per_cm": 457, "stiff_vibrations_per_cm": [2169], "bonded_neighbours_Å": {"Si84": "H87 1.49, H86 1.68, H81 1.73, Ge8 2.43", "Cl85": "H86 1.57", "H86": "Cl85 1.57, Si84 1.68"}, "loewdin_charges_e": {"Si84": 0.3, "Cl85": -0.34, "H86": 0.12, "mean of all atoms": 0.03}, "gap_eV": {"r²SCAN+rVV10": 1.38, "HSE06-D3(BJ)": 1.75}, "dipole_e_Å": -0.53, "other_bonds_since_the_reactants": "H81–Si84 formed"}, {"state": "the path's end", "is": "a minimum", "energy_eV": 2.51, "lengths_Å": {"Cl85–H86": 1.34, "Si84–Cl85": 3.58, "Si84–H86": 2.25}, "stiff_vibrations_per_cm": [2094, 2133], "bonded_neighbours_Å": {"Si84": "H87 1.51, H81 1.69, Ge8 2.46", "Cl85": "H86 1.34", "H86": "Cl85 1.34"}, "loewdin_charges_e": {"Si84": 0.15, "Cl85": -0.26, "H86": 0.2, "mean of all atoms": 0.03}, "gap_eV": {"r²SCAN+rVV10": 1.32, "HSE06-D3(BJ)": 1.71}, "dipole_e_Å": -0.43, "other_bonds_since_the_reactants": "H81–Si84 formed"}, {"state": "the surface after the step", "is": "a minimum", "stiff_vibrations_per_cm": [2078], "bonded_neighbours_Å": {"Si84": "H87 1.51, H81 1.70, Ge8 2.48"}, "loewdin_charges_e": {"Si84": 0.12, "mean of all atoms": 0.03}, "gap_eV": {"r²SCAN+rVV10": 1.4, "HSE06-D3(BJ)": 1.8}, "band_edges_from_the_vacuum_eV": {"r²SCAN+rVV10": {"highest_filled": -5.1, "lowest_empty": -3.69}, "HSE06-D3(BJ)": {"highest_filled": -5.26, "lowest_empty": -3.46}}, "dipole_e_Å": -0.1, "other_bonds_since_the_reactants": "H81–Si84 formed"}, {"state": "the leaving gas", "is": "a molecule of HCl", "lengths_Å": {"Cl85–H86": 1.28}, "stiff_vibrations_per_cm": [2969], "bonded_neighbours_Å": {"Cl85": "H86 1.28", "H86": "Cl85 1.28"}, "loewdin_charges_e": {"Cl85": -0.19, "H86": 0.28, "mean of all atoms": 0.05}, "homo_lumo_gap_eV": {"r²SCAN+rVV10": 7.77, "HSE06-D3(BJ)": 8.29}}]}, "structures": {"about": "Positions in Å of the reacting groups and the atoms that hold them, with the vacuum along +z. The slab is periodic in its plane, so two bonded atoms may be printed a cell apart. The minima and saddles are r²SCAN+rVV10's.", "the path's start": "Ge8 4.01 5.65 15.22; H81 6.03 9.01 16.43; Si84 4.21 6.71 17.35; Cl85 3.20 5.53 18.72; H86 5.64 6.73 17.76; H87 3.66 8.08 17.46", "the saddle": "Ge8 4.12 5.82 15.27; H81 5.78 8.59 16.31; Si84 4.84 7.32 17.03; Cl85 4.40 5.11 18.86; H86 5.28 6.26 18.26; H87 3.65 8.15 17.41", "the path's end": "Ge8 4.13 5.86 15.31; H81 5.84 8.55 16.32; Si84 4.92 7.36 17.09; Cl85 7.14 5.31 19.02; H86 6.34 6.17 18.38; H87 3.71 8.22 17.31"}, "run_times": ["relaxations with the learned potential PET-MAD and D3(BJ) (87 atoms): 26 s on 8 vCPUs (AMD EPYC).", "search for the step's paths with the learned potential PET-MAD and D3(BJ) (87 atoms): 1,476 s on 16 vCPUs (Intel Xeon).", "r²SCAN+rVV10 relaxation in our DFT code, with the learned potential PET-MAD choosing the steps, 2 runs (85 to 87 atoms): 85 to 88 s each on 16 vCPUs (AMD EPYC, Intel Xeon).", "r²SCAN+rVV10 single point in our DFT code, with a search for lower electronic states, 6 runs (85 to 87 atoms): 98 to 490 s each on 16 vCPUs (AMD EPYC, Intel Xeon).", "r²SCAN+rVV10 search for saddles and their ends in our DFT code, with the learned potential PET-MAD choosing the steps (87 atoms): 630 s on 16 vCPUs (AMD EPYC).", "r²SCAN+rVV10 relaxation of a molecule in our DFT code, with the learned potential PET-MAD choosing the steps (2 atoms): 19 s on 8 vCPUs (AMD EPYC).", "r²SCAN+rVV10 single point of a molecule in our DFT code, with a search for lower electronic states (2 atoms): 17 s on 8 vCPUs (AMD EPYC).", "rev-vdW-DF2 single point of a molecule in our DFT code, with a search for lower electronic states (2 atoms): 16 s on 8 vCPUs (AMD EPYC).", "RPBE single point of a molecule in our DFT code, with a search for lower electronic states (2 atoms): 9 s on 8 vCPUs (AMD EPYC).", "HSE06-D3(BJ) single point of a molecule in our DFT code, with a search for lower electronic states (2 atoms): 16 s on 8 vCPUs (AMD EPYC).", "ωB97M-V single point of a molecule in our DFT code, with a search for lower electronic states (2 atoms): 44 s on 8 vCPUs (AMD EPYC).", "rev-vdW-DF2 single point in our DFT code, with a search for lower electronic states (87 atoms): 110 s on 16 vCPUs (AMD EPYC).", "RPBE single point in our DFT code, with a search for lower electronic states (87 atoms): 90 s on 16 vCPUs (AMD EPYC).", "HSE06-D3(BJ) single point in our DFT code, with a search for lower electronic states (87 atoms): 28 s on one H200.", "ωB97M-V single point in our DFT code, with a search for lower electronic states (87 atoms): 60 s on one H200.", "rev-vdW-DF2 single points on 3 structures in our DFT code, with a search for lower electronic states (87 atoms): 269 s on 16 vCPUs (AMD EPYC).", "RPBE single points on 3 structures in our DFT code, with a search for lower electronic states (87 atoms): 282 s on 16 vCPUs (AMD EPYC).", "HSE06-D3(BJ) single points on 3 structures in our DFT code, with a search for lower electronic states (87 atoms): 66 s on one H200.", "ωB97M-V single points on 3 structures in our DFT code, with a search for lower electronic states (87 atoms): 169 s on one H200.", "r²SCAN+rVV10 force constants by finite differences in our DFT code, 4 runs (85 to 87 atoms): 452 to 1,149 s each on 16 vCPUs (AMD EPYC, Intel Xeon).", "r²SCAN+rVV10 force constants by finite differences in our DFT code (2 atoms): 32 s on 8 vCPUs (AMD EPYC).", "single points of a molecule or a capped cluster in HSE06-D3(BJ), ωB97M-V, r²SCAN+rVV10, in a triple-zeta basis, in our DFT code, 5 runs (2 to 13 atoms): 6 to 12 s each on 8 vCPUs (AMD EPYC).", "CCSD(T) of a molecule or a capped cluster in a triple-zeta basis, with MP2 in a quadruple-zeta one, in our DFT code, 3 runs (13 atoms): 29 to 44 s each on 16 vCPUs (AMD EPYC).", "CCSD(T) of a molecule or a capped cluster in a triple-zeta basis, with MP2 in a quadruple-zeta one, in our DFT code, 2 runs (2 to 11 atoms): 7 to 73 s each on 8 vCPUs (AMD EPYC)."]}